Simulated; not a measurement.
{"formula": "Sr3Rh2Pd2As4", "space_group": "P-3m1", "property": "plasma frequency and Fermi velocity", "method": {"name": "r²SCAN", "program": "The DFT code and BoltzTraP2 26.3.1", "known_error": "In our tests on 28 metals, its plasma frequencies missed the measured ones by 13% in the median and were mostly too high, most of all in the magnets Fe and FeSn, at 1.7 and 2.6 times the measured."}, "notes": ["BoltzTraP2 interpolated the bands from 720 irreducible k-points. The sums over the Fermi surface are at 300 K, without spin–orbit coupling. The plasma frequency is Drude's, unscreened. All electrons are taken to have one mean free path λ, which isn't calculated. Correlations that make electrons heavier are left out."], "values": {"plasma_frequency_eV": 4.44, "rms_fermi_velocity_1e5_m_per_s": 6.18, "resistivity_times_mean_free_path_1e-16_ohm_m2": 17.1, "lowest_plasma_frequency_eV": 0.34, "highest_plasma_frequency_eV": 5.43, "resistivity_times_mean_free_path_along_best_axis_1e-16_ohm_m2": 11.4, "resistivity_times_mean_free_path_along_worst_axis_1e-16_ohm_m2": null}, "structure": {"cell": {"a": 4.215, "c": 16.058}, "sites": [["Sr", "1a", 0, 0, 0], ["Sr", "2c", 0, 0, 0.2771], ["Rh", "2d", "1/3", "2/3", 0.4427], ["Pd", "2d", "1/3", "2/3", 0.8595], ["As", "2d", "1/3", "2/3", 0.1406], ["As", "2d", "1/3", "2/3", 0.5909]], "relaxed_in": "r²SCAN", "starting_structure": "a calculated one from the Alexandria database"}, "ground_state": {"method": "r²SCAN", "program": "dft", "energy_above_hull_meV_per_atom": 44, "magnetic_order": "none"}, "notes_on_the_results": {"notes": ["The plasma frequency is 5.43 eV in the ab plane and 0.34 along c, with a root mean square of 4.44. On their own k-mesh, these sums have 0.44 states per eV and atom at the Fermi level.", "The resistivity times λ is 11.4 × 10⁻¹⁶ Ω m² in the ab plane and 1400 along c, with a harmonic mean of 17.1. A product of over 999 isn't given as a value, since it is only rough, and the k-mesh's noise can make it far too low."]}, "run_times": {"this_property": ["r²SCAN single point with band energies (11 atoms, 225 k-points, bands at 42 k-points): 38 s on 4 vCPUs (Intel Xeon).", "r²SCAN single point with band energies, 6 runs (11 atoms, 225 k-points): from 9 s (bands at 101 k-points) to 36 s (bands at 320 k-points) on 16 vCPUs, summing to 2.0 min.", "BoltzTraP2, band interpolation and Boltzmann transport, 4 runs (11 atoms, 8 bands): from 6 s (101 irreducible k-points) to 11 s (720 irreducible k-points) on 4 vCPUs (AMD EPYC), summing to 33 s.", "Together these used 37 vCPU-minutes."]}}